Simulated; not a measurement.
{"formula": "KPt2S3", "space_group": "R-3m", "property": "point defect", "of": {"defect": "S vacancy"}, "method": {"name": "HSE06 supercell at one k-point, with the atoms held where r²SCAN left them after a search in PBEsol, and corrected for its size", "program": "VASP 6.6.1, with our DFT code for the band gap and the permittivities, and pydefect 0.10.1 for the correction", "known_error": "Seven anion vacancies' levels were 0.5 eV from measured ones on average."}, "notes": ["Charges from +4 to −2 were calculated, in a supercell of 48 atoms whose images lie 10.4 Å apart. There, at one mean-value k-point, away from Γ, VASP relaxed 21 defect structures with PBEsol, and then, with r²SCAN, the best at each charge that the defect held. A relaxation stops, often at its first step in the second functional, once it is predicted to gain under 4 meV more in the first or 8 meV in the second, and that gain is counted. One that runs out of steps may have up to 50 meV left. The size correction (after Kumagai and Oba) uses a static permittivity of 5.4 to 13.2 by axis.", "The remaining notes are on the crystal's structure and ground state.", "The gap in r²SCAN is typically 20 to 30% too narrow, by our tests."], "values": {"host_band_gap_eV": 2.12, "stable_charges": [1, 0, -1], "transition_levels": [{"charges": "+1/0", "above_valence_band_eV": 0.33, "below_conduction_band_eV": 1.78}, {"charges": "0/-1", "above_valence_band_eV": 1.88, "below_conduction_band_eV": 0.24}]}, "structure": {"cell": {"a": 7.087, "c": 19.208}, "sites": [["K", "6c", 0, 0, 0.194], ["Pt", "3a", 0, 0, 0], ["Pt", "9e", 0.5, 0, 0], ["S", "18h", 0.1704, 0.8296, 0.0613]], "relaxed_in": "r²SCAN", "starting_structure": "a measured one from the Crystallography Open Database"}, "ground_state": {"method": "r²SCAN", "program": "our DFT code", "energy_above_hull_meV_per_atom": 0, "magnetic_order": "none"}, "notes_on_the_results": {"notes": ["VASP then ran HSE06 on five of the defect's structures and on the perfect cell, with the atoms held. Those are the states that were stable in r²SCAN or might become so, and the hybrid hasn't tested any other charge. The valence-band top is the perfect cell's highest level, moved by r²SCAN's step from its k-point to the true top, and the gap of 2.1 eV is HSE06's by our DFT code. These values leave out spin–orbit coupling, which narrows the ground state's gap by 0.10 eV.", "As the Fermi level rises through the gap, the defect's charge goes from +1 to 0, then −1. (+1/0) lies 0.33 eV above the valence-band top and 1.78 eV below the conduction-band bottom. (0/−1) lies 1.88 eV above the valence-band top and 0.24 eV below the conduction-band bottom.", "Counting from the valence-band top, the study from r²SCAN's energies, in the same gap, has (+2/+1) at 0.21 eV; (+1/0) at 0.53 eV; (0/−1) at 1.85 eV.", "At a charge of 0, its 3 nearest Pt (at first 2.34 to 2.40 Å away) move about 0.15 Å inwards. At a charge of −1, with one unpaired electron and 63% of the atoms' spin on one Pt and one S, its 3 nearest Pt (at first 2.34 to 2.40 Å away) move about 0.15 Å inwards. At a charge of +1, with one unpaired electron and 50% of the atoms' spin on two Pt and two S, its 3 nearest Pt (at first 2.34 to 2.40 Å away) move about 0.1 Å inwards."]}, "run_times": {"this_property": ["Our DFT code, r²SCAN single point (12 atoms, 50 k-points): 4 s on 4 vCPUs (Intel Xeon 6975P-C).", "Our DFT code, HSE06 single point (12 atoms, 4×4×4 k-mesh): 22 s on 16 vCPUs (AMD EPYC).", "Our DFT code, r²SCAN single point with band energies (12 atoms, 4×4×4 k-mesh, bands at 4 k-points): 9 s on 4 vCPUs (Intel Xeon).", "Our DFT code, r²SCAN DFPT Γ-point phonons, permittivity and Born charges with their ground state (12 atoms, 108 k-points, further k-points of its own for the field's response): 56 s on 16 vCPUs (AMD EPYC).", "pydefect, finite-size charge corrections, 27 runs: 2 to 3 s each on 4 vCPUs, summing to 61 s.", "Its runs, timed or not, include those on the perfect crystal, and the semilocal search for the defect's structures."]}}